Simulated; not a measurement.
{"formula": "Os", "space_group": "P6_3/mmc", "property": "the elastic constants, and the bulk, shear and Young's moduli", "method": {"name": "small strains, starting from the crystal as relaxed in PBE+D3", "program": "our DFT code", "run_in": "PBE+D3", "as_run": ["Our DFT code strained the relaxed crystal, in PBE+D3."], "in_general": "The cell is strained slightly along each independent direction, its atoms are relaxed, and the elastic constants are read from the stresses, in the ground state's own method and magnetic order. The moduli are Hill's means for a dense polycrystal at 0 K. They say how a perfect crystal gives at first, and nothing of when it yields or breaks. Our DFT code, VASP or ABINIT gives the forces and stresses, and our own scripts fit the constants to them. Outside our DFT code they also relax the atoms, and they correct VASP's stress for its cutoff."}, "notes": ["Our DFT code strained the relaxed crystal, in PBE+D3."], "structure": {"cell": {"a": 2.737, "c": 4.321}, "sites": [["Os", "2c", "1/3", "2/3", 0.25]], "relaxed_in": "PBE+D3", "starting_structure": "a measured one from the Crystallography Open Database"}, "values": {"bulk_modulus_in_GPa": 422, "shear_modulus_in_GPa": 278, "Young's_modulus_in_GPa": 685}, "notes_on_the_results": {"notes": ["Elastic constants in GPa (atoms relaxed under strains of about 2%, x along a and y in the plane of a and b): C₁₁ = 778, C₁₂ = 233, C₁₃ = 226, C₃₃ = 872, C₄₄ = 271.", "A polycrystal, by Hill's mean: bulk modulus 422 GPa, shear modulus 278 GPa, Young's modulus 685 GPa, Poisson's ratio 0.23."]}, "run_times": {"this_calculation": ["Our DFT code, PBE+D3 relaxation in a fixed cell for the elastic constants, 2 runs (2 atoms, 17,100 k-points, 1 step): 7 to 9 s each on 4 vCPUs (Intel Xeon).", "Our DFT code, PBE+D3 relaxation in a fixed cell for the elastic constants, 2 runs (2 atoms, 17,100 k-points, 3 steps): 14 to 40 s each on 16 vCPUs.", "Together these used 15 vCPU-minutes."]}}